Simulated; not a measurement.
{"formula": "Ca3Cm2Sb3O14", "space_group": "P-1", "property": "relaxed structure and formation energy", "method": {"name": "r²SCAN", "program": "dft", "known_error": "On compounds of Pa to Cm in our tests, with or without rVV10, it missed over 50 measured formation enthalpies by 0.07 to 0.08 eV per atom and 147 volumes by 2.2% on average."}, "notes": ["DFT took every step of the relaxation. No distortion of lower symmetry was looked for, except any that an order of spins or orbitals brings, so the crystal may be unstable against one.", "The values with spin–orbit coupling rest on a further run, with no atom moved and the spins started along c. All the others leave it out. With Pa to Cm we haven't tested the coupling's effect on the formation energy against measurement, and it can differ much between functionals and between programs.", "The hull is built from a list of measured and predicted phases of these elements, in the same method. Most of those were relaxed by a learned potential and then loosely by DFT, which in a few left the potential's cell as it was.", "In our tests the cohesive energies of Th to Cm missed by up to 1 eV per atom.", "The density takes Cm's mass number as 247.", "A label such as Ca1 counts that element's sites, in the structure's order.", "Nearly all the compounds of Cm from which the hull is built are copies of like elements' compounds, so a missing competing phase is likelier than usual.", "A partly filled 5f shell has several states in r²SCAN, and a calculation can end in one that is up to 0.1 eV per atom above the lowest, with another gap and another ranking of the magnetic orders. An order of the 5f electrons can distort a crystal far more here than it really does: in our tests it strained a cubic one by 3.5%.", "The moments on curium are the spins alone, without the orbital moment, which opposes the spin and is usually as large or larger. The real moments on curium, and their order, may be quite different, or they may vanish.", "Curium has no stable isotope, so this crystal is radioactive.", "r²SCAN can choose the wrong magnetic order in a metal."], "caution": "Some of these results are doubtful; see the notes after them.", "values": {"formation_energy_eV_per_atom": -2.591, "energy_above_hull_meV_per_atom": 0, "cohesive_energy_eV_per_atom": 5.37, "band_gap_eV": 0.0, "states_at_fermi_level_per_eV_per_atom": 0.05, "unenhanced_sommerfeld_coefficient_mJ_per_K2_per_mol_of_atoms": 0.12, "density_g_per_cm3": 6.88, "volume_Å3_per_atom": 13.21, "magnetic_order": "ferromagnetic", "kind_of_order_is_decided_in_this_method": false, "net_moment_μB_per_formula_unit": 13.0, "formation_energy_with_spin_orbit_eV_per_atom": -2.591, "band_gap_with_spin_orbit_eV": 0.0, "states_at_fermi_level_with_spin_orbit_per_eV_per_atom": 0.14, "dimensions_of_bonding": 3, "is_polar": false, "nearest_neighbours_Å": {"Sb–O": 1.95, "Cm–O": 2.14, "Ca–O": 2.26}, "neighbours": {"Ca1": "8 O (2 at 2.39, 4 at 2.48 and 2 at 2.82 Å) [distorted CaO₈ cube]", "Ca2": "8 O (2 at 2.26, 2 at 2.57 and 4 at 2.58 Å, the nearest two 180° apart) [distorted CaO₈ hexagonal bipyramid]", "Ca3": "6 O (4 at 2.29 and 2 at 2.32 Å) [CaO₆ octahedron, angles 78 to 102°]", "Cm1": "8 O (2 at 2.14, 4 at 2.42 to 2.45 and 2 at 2.83 Å, the nearest two 180° apart)", "Cm2": "8 O (6 at 2.34 to 2.47 and 2 at 2.77 Å) [distorted CmO₈ cube]", "Sb1, Sb2 and Sb3": "6 O at 1.95 to 2.01 Å [SbO₆ octahedron, angles 81 to 99°]", "O1": "2 Sb at 1.99 Å (138° apart) and 2 Ca at 2.58 and 2.82 Å", "O2 and O3": "1 Sb at 1.95 Å, 2 Ca at 2.29 to 2.48 Å and 1 Cm at 2.42 to 2.43 Å", "O4 and O5": "2 Sb at 1.99 to 2.01 Å (138 to 139° apart), 1 Ca at 2.57 to 2.58 Å and 1 Cm at 2.77 to 2.83 Å", "O6": "1 Sb at 1.96 Å, 1 Ca at 2.29 Å and 2 Cm at 2.45 and 2.47 Å", "O7": "2 Cm at 2.14 and 2.34 Å and 2 Ca at 2.26 and 2.39 Å"}, "shortest_distances_of_other_pairs_Å": {"Ca–Ca": 3.69, "Ca–Sb": 3.69, "Cm–Sb": 3.69, "Ca–Cm": 3.7, "Cm–Cm": 3.72, "Sb–Sb": 3.72}, "lowest_mixture_of_other_formulas": [{"formula": "Ca2Sb2O7", "space_group": "Imma", "share_of_atoms": 0.711, "formation_energy_eV_per_atom": -2.36, "structure_is_from": "the Materials Project"}, {"formula": "Cm11O20", "space_group": "P-1", "share_of_atoms": 0.185, "formation_energy_eV_per_atom": -3.207, "structure_is_by_analogy": true}, {"formula": "Cm6SbO12", "space_group": "R-3", "share_of_atoms": 0.068, "formation_energy_eV_per_atom": -3.163, "structure_is_by_analogy": true}, {"formula": "Ca2CmSbO6", "space_group": "Pc", "share_of_atoms": 0.036, "formation_energy_eV_per_atom": -2.859, "structure_is_by_analogy": true}], "energy_above_that_mixture_meV_per_atom": -2}, "structure": {"cell": {"a": 7.379, "b": 7.406, "c": 7.435, "alpha": 60.22, "beta": 60.77, "gamma": 60.55}, "sites": [["Ca", "1a", 0, 0, 0], ["Ca", "1d", 0.5, 0, 0], ["Ca", "1g", 0, 0.5, 0.5], ["Cm", "1e", 0.5, 0.5, 0], ["Cm", "1f", 0.5, 0, 0.5], ["Sb", "1b", 0, 0, 0.5], ["Sb", "1c", 0, 0.5, 0], ["Sb", "1h", 0.5, 0.5, 0.5], ["O", "2i", 0.0912, 0.1858, 0.1863], ["O", "2i", 0.1021, 0.1259, 0.5957], ["O", "2i", 0.1055, 0.593, 0.1248], ["O", "2i", 0.3145, 0.4087, 0.812], ["O", "2i", 0.3178, 0.8156, 0.4108], ["O", "2i", 0.3738, 0.4039, 0.398], ["O", "2i", 0.3925, 0.8517, 0.8823]], "relaxed_in": "r²SCAN", "before_relaxation": {"source": "a guess, made by putting other elements into another crystal's structure, with its cell estimated from like compounds, by learned potentials and a fit to DFT's volumes", "space_group": "C2/m", "cell": {"a": 12.889, "b": 7.48, "c": 7.404, "beta": 124.68}, "sites": [["Ca", "2a", 0, 0, 0], ["Ca", "2b", 0, 0.5, 0], ["Ca", "2c", 0, 0, 0.5], ["Cm", "4f", 0.25, 0.25, 0.5], ["Sb", "2d", 0, 0.5, 0.5], ["Sb", "4e", 0.25, 0.25, 0], ["O", "4i", 0.1311, 0, 0.3903], ["O", "4i", 0.1876, 0, 0.9082], ["O", "4i", 0.4011, 0, 0.6258], ["O", "8j", 0.1114, 0.2995, 0.6852], ["O", "8j", 0.1404, 0.265, 0.103]]}}, "notes_on_the_results": {"notes": ["The states at the Fermi level are averaged over about 0.1 eV. Its bands overlap so little that this average may be what gives it most of them, so they and the Sommerfeld coefficient are only rough.", "The crystal's relaxation began in space group C2/m with 22 atoms in the primitive cell, and didn't keep that symmetry.", "Through its 8 O, Ca1 shares edges with 4 Ca, 4 Cm and 4 Sb. Through its 8 O, Ca2 shares edges with 2 Ca, 4 Cm and 6 Sb. Through its 6 O, Ca3 shares edges with 2 Ca and 4 Cm, and corners with 6 Sb. Through its 8 O, each Cm shares edges with 6 Ca, 2 Cm and 4 Sb. Through their 6 O, Sb1 and Sb2 each share edges with 4 Ca and 2 Cm, and corners with 2 Ca and 4 Sb (Sb–O–Sb 138 to 139°). Through its 6 O, Sb3 shares edges with 2 Ca and 4 Cm, and corners with 2 Ca and 4 Sb (Sb–O–Sb 138 to 139°).", "The formation energy is relative to fcc Ca, antiferromagnetic distorted double hcp Cm, rhombohedral Sb and O₂ molecules.", "Another structure of this formula, one built by analogy with a form of Ca₃Pr₂Sb₃O₁₄, in space group C2/m, lies 1 meV per atom above the crystal, which counts as a tie, and has nearly the same volume.", "The magnetic order is undecided, since an order that lay near or below parallel spins in rougher runs has no final run on this structure.", "Any gap is under 0.05 eV, as the valence and conduction bands touch or nearly do. They are at most 0.01 eV apart. r²SCAN puts the filled 5f levels of curium too high and the empty ones too low, which can close a gap, and then makes its magnetic order unreliable. Such salts are usually insulators, so the real crystal may well have a gap.", "With spin–orbit coupling it has no gap, as the valence and conduction bands, of both spins together, overlap by at least 0.06 eV. Without it there is none, as they touch."]}, "run_times": {"relaxation_and_ground_state": ["r²SCAN single point (22 atoms, 3×3×3 k-mesh, spin-polarised): 39 s on 4 vCPUs (AMD EPYC).", "r²SCAN single point, 23 runs (spin-polarised): from 31 s (22 atoms, 128 k-points, light settings) to 8.9 min (44 atoms, 192 k-points) on 16 vCPUs, summing to 47 min.", "r²SCAN relaxation, 4 runs (spin-polarised): from 2.5 min (22 atoms, 5×5×5 k-mesh, 7 steps) to 25 min (44 atoms, 75 k-points, 8 steps) on 16 vCPUs (Intel Xeon), summing to 56 min.", "r²SCAN single point with band energies, 5 runs (22 atoms, 7×7×7 k-mesh, spin-polarised): from 4.3 min (bands at 30 k-points) to 8.5 min (bands at 424 k-points) on 16 vCPUs (Intel Xeon), summing to 29 min.", "r²SCAN single point with density of states (22 atoms, 4×4×4 k-mesh, 8×8×8 k-mesh for the density of states, spin-polarised): 77 s on 16 vCPUs (AMD EPYC).", "r²SCAN+SOC single point with density of states (22 atoms, 4×4×4 k-mesh, 8×8×8 k-mesh for the density of states): 34 min on 16 vCPUs (Intel Xeon).", "r²SCAN+SOC single point with band energies (22 atoms, 4×4×4 k-mesh, bands at 17 k-points): 7.5 min on 16 vCPUs (Intel Xeon).", "Together these used 47 vCPU-hours."]}}